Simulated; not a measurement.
{"series": "Capture at the levels of Ca_Ga–Zn_Ga in β-Ga₂O₃", "what_changes": "the charge", "about": "These values are gathered from the members' own records, and the series may have further members that aren't given here. A pair of members is compared in the methods that have both. The methods disagree on it if two put it in opposite orders, each by more than any stated margin, and it's otherwise too close to tell if one is within that margin. Signs are counted likewise. A percentage is null where the mean size is within the margin. Agreement between methods doesn't show that they're right.", "quantities": [{"quantity": "the level above the valence band, in eV", "methods_and_checks": ["DFT, in supercells of 120 to 224 sites, with the screened hybrid HSE06, r²SCAN with 1/ε∞ of exact exchange (DD-r²SCAN), the middle-range hybrid HISS and plain r²SCAN. Each has its own band edges and its own curves, along the line between the two charges' minima. A small v is a vacancy. HSE06's levels passed their lab check, missing 55 measured ones, mostly in Si, Ge and GaN, by 0.13 eV on average (10% of the gap), while HISS's and r²SCAN's failed it. HSE06's differences within a host missed by 0.14 eV, nearly their own mean size, its only three in oxides were about 0.4 eV too shallow, and no gate oxide or silicon nitride was checked."], "members": [{"member": "(+1/0)", "note": "It lies on site 1 of Ga's 2 kinds (4 O at a mean 1.84 Å in the crystal) and site 2 of Ga's 2 kinds (6 O at a mean 2.00 Å in the crystal). Its own record has further notes. It's outside the gap in r²SCAN. The search for starts, in HSE06 or r²SCAN, met a state well under its own lowest Ca_Ga–Zn_Ga(+1), at this charge or another, in which the host had rearranged further or another defect had formed. That state wasn't taken as a start."}, {"member": "(0/-1)", "note": "It lies on site 1 of Ga's 2 kinds (4 O at a mean 1.84 Å in the crystal) and site 2 of Ga's 2 kinds (6 O at a mean 2.00 Å in the crystal). Its own record has further notes.", "HSE06": 0.98, "DD-r²SCAN": 1.75, "HISS": 1.55, "r²SCAN": 0.32}]}, {"quantity": "the mean of the two charges' relaxation energies, in eV", "methods_and_checks": ["DFT, in supercells of 120 to 224 sites, with the screened hybrid HSE06, r²SCAN with 1/ε∞ of exact exchange (DD-r²SCAN), the middle-range hybrid HISS and plain r²SCAN. Each has its own band edges and its own curves, along the line between the two charges' minima. A small v is a vacancy. These missed their lab check: 20 in HSE06, mostly in GaN, were too large by 0.17 eV on average (53% of their mean), as an offset and not a factor, though changes within a host were good to 28%."], "members": [{"member": "(+1/0)", "note": "It lies on site 1 of Ga's 2 kinds (4 O at a mean 1.84 Å in the crystal) and site 2 of Ga's 2 kinds (6 O at a mean 2.00 Å in the crystal). Its own record has further notes. HSE06's and r²SCAN's rest on an extended curve."}, {"member": "(0/-1)", "note": "It lies on site 1 of Ga's 2 kinds (4 O at a mean 1.84 Å in the crystal) and site 2 of Ga's 2 kinds (6 O at a mean 2.00 Å in the crystal). Its own record has further notes. r²SCAN's rests on an extended curve.", "HSE06": 1.15, "DD-r²SCAN": 1.34, "HISS": 1.42, "r²SCAN": 0.68}]}, {"quantity": "the classical barrier to capturing an electron, in eV, where the level is in the gap and the curves give one under 2.5", "methods_and_checks": ["DFT, in supercells of 120 to 224 sites, with the screened hybrid HSE06, r²SCAN with 1/ε∞ of exact exchange (DD-r²SCAN), the middle-range hybrid HISS and plain r²SCAN. Each has its own band edges and its own curves, along the line between the two charges' minima. A small v is a vacancy. These missed their lab check: half of 16 in HSE06 were 0.12 to 2.3 eV where the measured activation energy is under 0.09, so a high one doesn't show that the real capture is slow."], "members": [{"member": "(+1/0)", "note": "It lies on site 1 of Ga's 2 kinds (4 O at a mean 1.84 Å in the crystal) and site 2 of Ga's 2 kinds (6 O at a mean 2.00 Å in the crystal). Its own record has further notes. HSE06's rests on an extended curve."}, {"member": "(0/-1)", "note": "It lies on site 1 of Ga's 2 kinds (4 O at a mean 1.84 Å in the crystal) and site 2 of Ga's 2 kinds (6 O at a mean 2.00 Å in the crystal). Its own record has further notes. HSE06's, DD-r²SCAN's, HISS's and r²SCAN's rest on an extended curve."}]}, {"quantity": "the classical barrier to capturing a hole, in eV, where the level is in the gap and the curves give one under 2.5", "methods_and_checks": ["DFT, in supercells of 120 to 224 sites, with the screened hybrid HSE06, r²SCAN with 1/ε∞ of exact exchange (DD-r²SCAN), the middle-range hybrid HISS and plain r²SCAN. Each has its own band edges and its own curves, along the line between the two charges' minima. A small v is a vacancy. These missed their lab check: half of 16 in HSE06 were 0.12 to 2.3 eV where the measured activation energy is under 0.09, so a high one doesn't show that the real capture is slow."], "members": [{"member": "(+1/0)", "note": "It lies on site 1 of Ga's 2 kinds (4 O at a mean 1.84 Å in the crystal) and site 2 of Ga's 2 kinds (6 O at a mean 2.00 Å in the crystal). Its own record has further notes. HSE06's rests on an extended curve."}, {"member": "(0/-1)", "note": "It lies on site 1 of Ga's 2 kinds (4 O at a mean 1.84 Å in the crystal) and site 2 of Ga's 2 kinds (6 O at a mean 2.00 Å in the crystal). Its own record has further notes. DD-r²SCAN's, HISS's and r²SCAN's rest on an extended curve.", "HSE06": 0.0, "DD-r²SCAN": 0.09, "HISS": 0.02, "r²SCAN": 0.03}]}]}